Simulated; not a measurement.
{"formula": "BaSi7N10", "space_group": "Pc", "property": "infrared spectrum", "method": {"name": "r²SCAN, from the harmonic vibrations at Γ and the Born charges", "program": "dft", "known_error": "In our tests of r²SCAN on 200 measured infrared and Raman lines of 41 crystals, half of the frequencies were within 1.6% and nine in ten within 7%, soft ones worst, but no intensity was compared with a measurement."}, "notes": ["By symmetry, the optical modes are 52A′ + 53A″, seen in both Raman and infrared spectra.", "Only a few kinds of bond are examined in naming a mode's motion, so it may also stretch others.", "The lines are at their harmonic, transverse frequencies. Stability away from Γ wasn't calculated. Intensities are areas, averaged over directions and for a mole of the formula as it's written. A relative one has the largest as 100. Brackets give the direction of the field that is absorbed. Only the main shares of the kinetic energy are given.", "The remaining notes are on the crystal's structure and ground state.", "The gap in r²SCAN is typically 20 to 30% too narrow, by our tests."], "caution": "Some of these results are doubtful; see the notes after them.", "structure": {"cell": {"a": 6.873, "b": 6.718, "c": 9.626, "beta": 106.22}, "sites": [["Ba", "2a", 0.0003, 0.0947, 0.0009], ["Si", "2a", 0.1103, 0.3759, 0.3648], ["Si", "2a", 0.2932, 0.3655, 0.6798], ["Si", "2a", 0.4202, 0.0269, 0.3442], ["Si", "2a", 0.476, 0.3713, 0.9851], ["Si", "2a", 0.603, 0.0276, 0.6563], ["Si", "2a", 0.6635, 0.3814, 0.2888], ["Si", "2a", 0.8508, 0.3939, 0.5996], ["N", "2a", 0.0718, 0.3885, 0.5407], ["N", "2a", 0.2154, 0.159, 0.3417], ["N", "2a", 0.2559, 0.4156, 0.8487], ["N", "2a", 0.3913, 0.1324, 0.6963], ["N", "2a", 0.4616, 0.4629, 0.1487], ["N", "2a", 0.5137, 0.1171, 0.0003], ["N", "2a", 0.6379, 0.1307, 0.307], ["N", "2a", 0.6744, 0.4996, 0.9486], ["N", "2a", 0.8009, 0.1678, 0.6546], ["N", "2a", 0.881, 0.4223, 0.2352]], "relaxed_in": "r²SCAN", "starting_structure": "a calculated one from the Materials Project"}, "values": {"infrared_active_lines": 105, "strongest_line_cm-1": 789, "its_intensity_km_per_mol": 2364, "total_intensity_km_per_mol": 22526, "highest_polar_longitudinal_frequency_cm-1": 1227, "lines": [{"frequency_cm-1": 55, "symmetry": "A″ (∥ b)", "relative_intensity": 0, "raman_active": true, "kinetic_energy": "Ba 97%"}, {"frequency_cm-1": 57, "symmetry": "A′ (⊥ b)", "relative_intensity": 3, "raman_active": true, "kinetic_energy": "Ba 79%"}, {"frequency_cm-1": 73, "symmetry": "A′ (⊥ b)", "relative_intensity": 2, "raman_active": true, "kinetic_energy": "Ba 86%"}, {"frequency_cm-1": 78, "symmetry": "A″ (∥ b)", "relative_intensity": 0, "raman_active": true, "kinetic_energy": "Ba 97%"}, {"frequency_cm-1": 83, "symmetry": "A′ (⊥ b)", "relative_intensity": 4, "raman_active": true, "kinetic_energy": "Ba 74%"}, {"frequency_cm-1": 85, "symmetry": "A″ (∥ b)", "relative_intensity": 3, "raman_active": true, "kinetic_energy": "Ba 73%"}, {"frequency_cm-1": 177, "symmetry": "A″ (∥ b)", "relative_intensity": 0, "raman_active": true, "kinetic_energy": "N 61%, Si 39%"}, {"frequency_cm-1": 192, "symmetry": "A″ (∥ b)", "relative_intensity": 0, "raman_active": true, "kinetic_energy": "N 56%, Si 43%"}, {"frequency_cm-1": 197, "symmetry": "A′ (⊥ b)", "relative_intensity": 0, "raman_active": true, "kinetic_energy": "Si 51%, N 48%"}, {"frequency_cm-1": 210, "symmetry": "A′ (⊥ b)", "relative_intensity": 2, "raman_active": true, "kinetic_energy": "N 64%, Si 36%"}, {"frequency_cm-1": 213, "symmetry": "A′ (⊥ b)", "relative_intensity": 0, "raman_active": true, "kinetic_energy": "N 66%, Si 33%"}, {"frequency_cm-1": 221, "symmetry": "A′ (⊥ b)", "relative_intensity": 0, "raman_active": true, "kinetic_energy": "N 64%, Si 35%"}, {"frequency_cm-1": 234, "symmetry": "A′ (⊥ b)", "relative_intensity": 2, "raman_active": true, "kinetic_energy": "N 57%, Si 43%"}, {"frequency_cm-1": 241, "symmetry": "A″ (∥ b)", "relative_intensity": 0, "raman_active": true, "kinetic_energy": "N 81%, Si 19%"}, {"frequency_cm-1": 251, "symmetry": "A″ (∥ b)", "relative_intensity": 0, "raman_active": true, "kinetic_energy": "N 64%, Si 36%"}, {"frequency_cm-1": 268, "symmetry": "A′ (⊥ b)", "relative_intensity": 1, "raman_active": true, "kinetic_energy": "N 74%, Si 26%"}, {"frequency_cm-1": 271, "symmetry": "A″ (∥ b)", "relative_intensity": 0, "raman_active": true, "kinetic_energy": "N 57%, Si 42%"}, {"frequency_cm-1": 283, "symmetry": "A″ (∥ b)", "relative_intensity": 1, "raman_active": true, "kinetic_energy": "N 68%, Si 32%"}, {"frequency_cm-1": 287, "symmetry": "A′ (⊥ b)", "relative_intensity": 2, "raman_active": true, "kinetic_energy": "N 56%, Si 44%"}, {"frequency_cm-1": 305, "symmetry": "A″ (∥ b)", "relative_intensity": 0, "raman_active": true, "kinetic_energy": "Si 55%, N 45%"}, {"frequency_cm-1": 309, "symmetry": "A′ (⊥ b)", "relative_intensity": 0, "raman_active": true, "kinetic_energy": "N 63%, Si 37%"}, {"frequency_cm-1": 316, "symmetry": "A″ (∥ b)", "relative_intensity": 2, "raman_active": true, "kinetic_energy": "Si 60%, N 40%"}, {"frequency_cm-1": 328, "symmetry": "A″ (∥ b)", "relative_intensity": 0, "raman_active": true, "kinetic_energy": "N 56%, Si 44%"}, {"frequency_cm-1": 331, "symmetry": "A′ (⊥ b)", "relative_intensity": 0, "raman_active": true, "kinetic_energy": "Si 61%, N 39%"}, {"frequency_cm-1": 340, "symmetry": "A″ (∥ b)", "relative_intensity": 0, "raman_active": true, "kinetic_energy": "Si 54%, N 46%"}, {"frequency_cm-1": 346, "symmetry": "A″ (∥ b)", "relative_intensity": 0, "raman_active": true, "kinetic_energy": "Si 58%, N 42%"}, {"frequency_cm-1": 356, "symmetry": "A″ (∥ b)", "relative_intensity": 1, "raman_active": true, "kinetic_energy": "Si 50%, N 50%"}, {"frequency_cm-1": 356, "symmetry": "A′ (⊥ b)", "relative_intensity": 1, "raman_active": true, "kinetic_energy": "N 63%, Si 37%"}, {"frequency_cm-1": 364, "symmetry": "A′ (⊥ b)", "relative_intensity": 4, "raman_active": true, "kinetic_energy": "N 55%, Si 44%"}, {"frequency_cm-1": 366, "symmetry": "A″ (∥ b)", "relative_intensity": 0, "raman_active": true, "kinetic_energy": "Si 55%, N 45%"}, {"frequency_cm-1": 381, "symmetry": "A′ (⊥ b)", "relative_intensity": 10, "raman_active": true, "kinetic_energy": "N 52%, Si 48%"}, {"frequency_cm-1": 385, "symmetry": "A″ (∥ b)", "relative_intensity": 1, "raman_active": true, "kinetic_energy": "N 58%, Si 42%"}, {"frequency_cm-1": 387, "symmetry": "A″ (∥ b)", "relative_intensity": 2, "raman_active": true, "kinetic_energy": "Si 51%, N 49%"}, {"frequency_cm-1": 392, "symmetry": "A′ (⊥ b)", "relative_intensity": 2, "raman_active": true, "kinetic_energy": "Si 51%, N 49%"}, {"frequency_cm-1": 396, "symmetry": "A′ (⊥ b)", "relative_intensity": 1, "raman_active": true, "kinetic_energy": "N 56%, Si 44%"}, {"frequency_cm-1": 397, "symmetry": "A″ (∥ b)", "relative_intensity": 0, "raman_active": true, "kinetic_energy": "N 64%, Si 36%"}, {"frequency_cm-1": 407, "symmetry": "A′ (⊥ b)", "relative_intensity": 0, "raman_active": true, "kinetic_energy": "Si 62%, N 38%"}, {"frequency_cm-1": 415, "symmetry": "A″ (∥ b)", "relative_intensity": 1, "raman_active": true, "kinetic_energy": "N 62%, Si 38%"}, {"frequency_cm-1": 420, "symmetry": "A″ (∥ b)", "relative_intensity": 0, "raman_active": true, "kinetic_energy": "Si 51%, N 49%"}, {"frequency_cm-1": 421, "symmetry": "A′ (⊥ b)", "relative_intensity": 2, "raman_active": true, "kinetic_energy": "Si 58%, N 42%"}, {"frequency_cm-1": 432, "symmetry": "A″ (∥ b)", "relative_intensity": 0, "raman_active": true, "kinetic_energy": "Si 60%, N 40%"}, {"frequency_cm-1": 438, "symmetry": "A′ (⊥ b)", "relative_intensity": 11, "raman_active": true, "kinetic_energy": "N 60%, Si 40%"}, {"frequency_cm-1": 440, "symmetry": "A′ (⊥ b)", "relative_intensity": 6, "raman_active": true, "kinetic_energy": "N 68%, Si 32%"}, {"frequency_cm-1": 449, "symmetry": "A″ (∥ b)", "relative_intensity": 3, "raman_active": true, "kinetic_energy": "N 64%, Si 36%"}, {"frequency_cm-1": 461, "symmetry": "A″ (∥ b)", "relative_intensity": 4, "raman_active": true, "kinetic_energy": "Si 56%, N 44%"}, {"frequency_cm-1": 467, "symmetry": "A′ (⊥ b)", "relative_intensity": 5, "raman_active": true, "kinetic_energy": "Si 57%, N 43%"}, {"frequency_cm-1": 471, "symmetry": "A′ (⊥ b)", "relative_intensity": 4, "raman_active": true, "kinetic_energy": "N 54%, Si 46%"}, {"frequency_cm-1": 477, "symmetry": "A″ (∥ b)", "relative_intensity": 20, "raman_active": true, "kinetic_energy": "N 52%, Si 48%"}, {"frequency_cm-1": 491, "symmetry": "A′ (⊥ b)", "relative_intensity": 3, "raman_active": true, "kinetic_energy": "N 57%, Si 43%"}, {"frequency_cm-1": 492, "symmetry": "A″ (∥ b)", "relative_intensity": 0, "raman_active": true, "kinetic_energy": "N 56%, Si 44%"}, {"frequency_cm-1": 515, "symmetry": "A′ (⊥ b)", "relative_intensity": 8, "raman_active": true, "kinetic_energy": "N 58%, Si 42%"}, {"frequency_cm-1": 534, "symmetry": "A″ (∥ b)", "relative_intensity": 2, "raman_active": true, "kinetic_energy": "N 71%, Si 29%"}, {"frequency_cm-1": 539, "symmetry": "A′ (⊥ b)", "relative_intensity": 0, "raman_active": true, "kinetic_energy": "Si 61%, N 39%"}, {"frequency_cm-1": 548, "symmetry": "A″ (∥ b)", "relative_intensity": 1, "raman_active": true, "kinetic_energy": "Si 67%, N 33%"}, {"frequency_cm-1": 597, "symmetry": "A′ (⊥ b)", "relative_intensity": 7, "raman_active": true, "kinetic_energy": "Si 68%, N 32%"}, {"frequency_cm-1": 607, "symmetry": "A″ (∥ b)", "relative_intensity": 0, "raman_active": true, "kinetic_energy": "Si 70%, N 30%"}, {"frequency_cm-1": 623, "symmetry": "A′ (⊥ b)", "relative_intensity": 15, "raman_active": true, "kinetic_energy": "Si 59%, N 41%"}, {"frequency_cm-1": 631, "symmetry": "A″ (∥ b)", "relative_intensity": 4, "raman_active": true, "kinetic_energy": "Si 65%, N 35%"}, {"frequency_cm-1": 637, "symmetry": "A′ (⊥ b)", "relative_intensity": 3, "raman_active": true, "kinetic_energy": "Si 63%, N 37%"}, {"frequency_cm-1": 650, "symmetry": "A′ (⊥ b)", "relative_intensity": 2, "raman_active": true, "kinetic_energy": "Si 82%, N 18%"}, {"frequency_cm-1": 654, "symmetry": "A″ (∥ b)", "relative_intensity": 19, "raman_active": true, "kinetic_energy": "Si 64%, N 36%"}, {"frequency_cm-1": 669, "symmetry": "A′ (⊥ b)", "relative_intensity": 3, "raman_active": true, "kinetic_energy": "Si 73%, N 27%"}, {"frequency_cm-1": 681, "symmetry": "A″ (∥ b)", "relative_intensity": 0, "raman_active": true, "kinetic_energy": "Si 88%"}, {"frequency_cm-1": 692, "symmetry": "A′ (⊥ b)", "relative_intensity": 3, "raman_active": true, "kinetic_energy": "Si 82%, N 18%"}, {"frequency_cm-1": 699, "symmetry": "A″ (∥ b)", "relative_intensity": 3, "raman_active": true, "kinetic_energy": "Si 86%"}, {"frequency_cm-1": 717, "symmetry": "A′ (⊥ b)", "relative_intensity": 12, "raman_active": true, "kinetic_energy": "Si 68%, N 32%"}, {"frequency_cm-1": 723, "symmetry": "A″ (∥ b)", "relative_intensity": 5, "raman_active": true, "kinetic_energy": "Si 61%, N 39%"}, {"frequency_cm-1": 733, "symmetry": "A″ (∥ b)", "relative_intensity": 0, "raman_active": true, "kinetic_energy": "N 74%, Si 26%", "motion": "stretches Si–N"}, {"frequency_cm-1": 742, "symmetry": "A′ (⊥ b)", "relative_intensity": 1, "raman_active": true, "kinetic_energy": "N 59%, Si 41%", "motion": "stretches Si–N"}, {"frequency_cm-1": 756, "symmetry": "A′ (⊥ b)", "relative_intensity": 0, "raman_active": true, "kinetic_energy": "Si 81%, N 19%"}, {"frequency_cm-1": 766, "symmetry": "A″ (∥ b)", "relative_intensity": 0, "raman_active": true, "kinetic_energy": "Si 81%, N 19%"}, {"frequency_cm-1": 789, "symmetry": "A′ (⊥ b)", "relative_intensity": 100, "raman_active": true, "kinetic_energy": "N 66%, Si 34%", "motion": "stretches Si–N"}, {"frequency_cm-1": 824, "symmetry": "A′ (⊥ b)", "relative_intensity": 79, "raman_active": true, "kinetic_energy": "N 73%, Si 27%", "motion": "stretches Si–N"}, {"frequency_cm-1": 825, "symmetry": "A″ (∥ b)", "relative_intensity": 4, "raman_active": true, "kinetic_energy": "N 68%, Si 32%", "motion": "stretches Si–N"}, {"frequency_cm-1": 838, "symmetry": "A″ (∥ b)", "relative_intensity": 0, "raman_active": true, "kinetic_energy": "N 79%, Si 21%", "motion": "stretches Si–N"}, {"frequency_cm-1": 841, "symmetry": "A″ (∥ b)", "relative_intensity": 2, "raman_active": true, "kinetic_energy": "N 79%, Si 21%", "motion": "stretches Si–N"}, {"frequency_cm-1": 842, "symmetry": "A′ (⊥ b)", "relative_intensity": 81, "raman_active": true, "kinetic_energy": "N 77%, Si 23%", "motion": "stretches Si–N"}, {"frequency_cm-1": 857, "symmetry": "A′ (⊥ b)", "relative_intensity": 21, "raman_active": true, "kinetic_energy": "N 77%, Si 23%", "motion": "stretches Si–N"}, {"frequency_cm-1": 859, "symmetry": "A″ (∥ b)", "relative_intensity": 23, "raman_active": true, "kinetic_energy": "N 73%, Si 27%", "motion": "stretches Si–N"}, {"frequency_cm-1": 865, "symmetry": "A″ (∥ b)", "relative_intensity": 6, "raman_active": true, "kinetic_energy": "N 77%, Si 23%", "motion": "stretches Si–N"}, {"frequency_cm-1": 867, "symmetry": "A′ (⊥ b)", "relative_intensity": 55, "raman_active": true, "kinetic_energy": "N 81%, Si 19%", "motion": "stretches Si–N"}, {"frequency_cm-1": 885, "symmetry": "A′ (⊥ b)", "relative_intensity": 9, "raman_active": true, "kinetic_energy": "N 79%, Si 21%", "motion": "stretches Si–N"}, {"frequency_cm-1": 897, "symmetry": "A′ (⊥ b)", "relative_intensity": 12, "raman_active": true, "kinetic_energy": "N 83%, Si 17%", "motion": "stretches Si–N"}, {"frequency_cm-1": 899, "symmetry": "A″ (∥ b)", "relative_intensity": 15, "raman_active": true, "kinetic_energy": "N 77%, Si 23%", "motion": "stretches Si–N"}, {"frequency_cm-1": 904, "symmetry": "A′ (⊥ b)", "relative_intensity": 27, "raman_active": true, "kinetic_energy": "N 80%, Si 20%", "motion": "stretches Si–N"}, {"frequency_cm-1": 910, "symmetry": "A″ (∥ b)", "relative_intensity": 14, "raman_active": true, "kinetic_energy": "N 82%, Si 18%", "motion": "stretches Si–N"}, {"frequency_cm-1": 931, "symmetry": "A′ (⊥ b)", "relative_intensity": 18, "raman_active": true, "kinetic_energy": "N 83%, Si 17%", "motion": "stretches Si–N"}, {"frequency_cm-1": 933, "symmetry": "A″ (∥ b)", "relative_intensity": 74, "raman_active": true, "kinetic_energy": "N 83%, Si 17%", "motion": "stretches Si–N"}, {"frequency_cm-1": 948, "symmetry": "A′ (⊥ b)", "relative_intensity": 25, "raman_active": true, "kinetic_energy": "N 81%, Si 19%", "motion": "stretches Si–N"}, {"frequency_cm-1": 950, "symmetry": "A″ (∥ b)", "relative_intensity": 28, "raman_active": true, "kinetic_energy": "N 78%, Si 22%", "motion": "stretches Si–N"}, {"frequency_cm-1": 961, "symmetry": "A′ (⊥ b)", "relative_intensity": 7, "raman_active": true, "kinetic_energy": "N 81%, Si 19%", "motion": "stretches Si–N"}, {"frequency_cm-1": 969, "symmetry": "A″ (∥ b)", "relative_intensity": 3, "raman_active": true, "kinetic_energy": "N 81%, Si 19%", "motion": "stretches Si–N"}, {"frequency_cm-1": 970, "symmetry": "A″ (∥ b)", "relative_intensity": 26, "raman_active": true, "kinetic_energy": "N 85%, Si 15%", "motion": "stretches Si–N"}, {"frequency_cm-1": 976, "symmetry": "A′ (⊥ b)", "relative_intensity": 3, "raman_active": true, "kinetic_energy": "N 81%, Si 19%", "motion": "stretches Si–N"}, {"frequency_cm-1": 1011, "symmetry": "A′ (⊥ b)", "relative_intensity": 4, "raman_active": true, "kinetic_energy": "N 87%", "motion": "stretches Si–N"}, {"frequency_cm-1": 1015, "symmetry": "A″ (∥ b)", "relative_intensity": 0, "raman_active": true, "kinetic_energy": "N 77%, Si 23%", "motion": "stretches Si–N"}, {"frequency_cm-1": 1030, "symmetry": "A″ (∥ b)", "relative_intensity": 0, "raman_active": true, "kinetic_energy": "N 73%, Si 27%", "motion": "stretches Si–N"}, {"frequency_cm-1": 1038, "symmetry": "A′ (⊥ b)", "relative_intensity": 4, "raman_active": true, "kinetic_energy": "N 85%", "motion": "stretches Si–N"}, {"frequency_cm-1": 1066, "symmetry": "A″ (∥ b)", "relative_intensity": 3, "raman_active": true, "kinetic_energy": "N 82%, Si 18%", "motion": "stretches Si–N"}, {"frequency_cm-1": 1107, "symmetry": "A′ (⊥ b)", "relative_intensity": 6, "raman_active": true, "kinetic_energy": "N 86%", "motion": "stretches Si–N"}, {"frequency_cm-1": 1109, "symmetry": "A″ (∥ b)", "relative_intensity": 0, "raman_active": true, "kinetic_energy": "N 87%", "motion": "stretches Si–N"}, {"frequency_cm-1": 1137, "symmetry": "A′ (⊥ b)", "relative_intensity": 42, "raman_active": true, "kinetic_energy": "N 84%, Si 16%", "motion": "stretches Si–N"}, {"frequency_cm-1": 1154, "symmetry": "A″ (∥ b)", "relative_intensity": 37, "raman_active": true, "kinetic_energy": "N 81%, Si 19%", "motion": "stretches Si–N"}, {"frequency_cm-1": 1180, "symmetry": "A″ (∥ b)", "relative_intensity": 15, "raman_active": true, "kinetic_energy": "N 82%, Si 18%", "motion": "stretches Si–N"}, {"frequency_cm-1": 1202, "symmetry": "A′ (⊥ b)", "relative_intensity": 7, "raman_active": true, "kinetic_energy": "N 81%, Si 19%", "motion": "stretches Si–N"}]}, "ground_state": {"method": "r²SCAN", "program": "dft", "energy_above_hull_meV_per_atom": 0, "magnetic_order": "none"}, "notes_on_the_results": {"notes": ["The second strongest line, at 842 cm⁻¹, is 81% as strong as the strongest, so a small error could make them change places.", "The Born charges, as means over directions and each element's atoms, are 2.78 for Ba, 3.26 for Si and −2.56 for N. A line's dipole needn't follow from the mean Born charges, since their principal values run from 2.46 to 3.77 for Si and from −3.84 to −1.68 for N."]}, "run_times": {"this_property": ["r²SCAN DFPT Γ-point phonons, permittivity and Born charges with their ground state (36 atoms, 24 k-points, further k-points of its own for the field's response): 1.8 min on 16 vCPUs (AMD EPYC)."]}}